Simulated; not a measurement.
{"formula": "Y3MgCuAu2In2", "space_group": "Amm2", "property": "electric field gradients and quadrupole couplings", "method": {"name": "r²SCAN", "program": "dft", "known_error": "These runs use's own PAW data, which differ from the ground state's."}, "notes": ["The gradients are for atoms at rest. Vzz is the tensor's principal value of largest size. A coupling is the size of eQVzz/h, for the isotope's tabulated quadrupole moment Q (Stone, IAEA, INDC(NDS)-0833, 2021). A site's number counts its element's sites in the structure's order.", "Spin–orbit coupling is left out, which can move the gradients at and beside Au and In. In our tests it moved some heavy elements' by next to nothing, and Bi's in Bi₂Se₃ by over half.", "At Y1, Y2, Mg, Cu and In, a coarser mesh of k-points may change the gradient by up to a quarter, or by 0.04 × 10²¹ V/m² where it is small."], "values": {"sites": {"Y1": {"Vzz_1e21_V_per_m2": 3.9, "asymmetry": 0.73}, "Y2": {"Vzz_1e21_V_per_m2": 3.7, "asymmetry": 0.62}, "Mg": {"Vzz_1e21_V_per_m2": 0.27, "asymmetry": 0.3, "isotope": "25Mg", "quadrupole_coupling_size_MHz": 1.28, "highest_NQR_line_MHz": 0.378}, "Cu": {"Vzz_1e21_V_per_m2": 1.99, "asymmetry": 0.49, "isotope": "63Cu", "quadrupole_coupling_size_MHz": 10.6, "highest_NQR_line_MHz": 5.5}, "Au": {"Vzz_1e21_V_per_m2": 20.4, "asymmetry": 0.53, "Vzz_axis": "along a", "isotope": "197Au", "quadrupole_coupling_size_MHz": 269, "highest_NQR_line_MHz": 141}, "In": {"Vzz_1e21_V_per_m2": -6.26, "asymmetry": 0.02, "isotope": "115In", "quadrupole_coupling_size_MHz": 117, "highest_NQR_line_MHz": 19.5}}}, "structure": {"cell": {"a": 3.906, "b": 13.283, "c": 7.661}, "sites": [["Y", "2a", 0, 0, 0], ["Y", "4d", 0, 0.2056, 0.3887], ["Mg", "2b", 0.5, 0, 0.3502], ["Cu", "2a", 0, 0, 0.5898], ["Au", "4e", 0.5, 0.1629, 0.0973], ["In", "4e", 0.5, 0.1223, 0.7113]], "relaxed_in": "r²SCAN", "starting_structure": "a calculated one from the Open Quantum Materials Database"}, "ground_state": {"method": "r²SCAN", "program": "dft", "energy_above_hull_meV_per_atom": 0, "magnetic_order": "none"}, "notes_on_the_results": {"notes": ["By Löwdin's projections in the DFT code, Au's d orbitals hold 9.57 electrons, and dxy + dx²−y² − (dxz + dyz)/2 − dz² is 0.00, with z along the axis of Vzz. These counts move charge from anions to cations, so they compare only between sites with like neighbours, and to about 0.03 electron. A positive imbalance makes Vzz more positive, but uneven p orbitals, which aren't counted, often outweigh it.", "The gradient at Au is less sure than the known error says. Those of linear gold(I) were 11 to 38% too small, and those of square-planar gold(III) up to 1.9 mm/s off, most of all where the measured one is near zero."]}, "run_times": {"this_property": ["r²SCAN single point with electric field gradients (9 atoms, 2,048 k-points): 4.0 min on 4 vCPUs (Intel Xeon).", "r²SCAN single point with electric field gradients on a coarser k-mesh as a check (9 atoms, 1,040 k-points): 2.5 min on 4 vCPUs (Intel Xeon).", "r²SCAN single point (9 atoms, 480 k-points): 1.8 min on 4 vCPUs (Intel Xeon).", "Together these used 33 vCPU-minutes."]}}